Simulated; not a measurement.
{"formula": "BaSrS2", "space_group": "P6_3/mmc", "property": "Bader charges", "method": {"name": "r²SCAN+rVV10, with Bader's analysis of the density", "program": "our DFT code", "known_error": "In our tests on over 100 crystals, our DFT code's and VASP's mean charges of an element differed by 0.01 e in the median, and by about 0.3 e at most, in perchlorates, where our DFT code's match a calculation with all the electrons."}, "notes": ["A Bader charge is not an oxidation state: in a salt it's usually smaller, and in an alloy it also counts how the atoms share the space.", "Our own script averages the atoms' charges, and gives any maximum of the density on a bond between two like atoms of a non-metal or metalloid to those atoms.", "The remaining notes are on the crystal's structure and ground state.", "The gap in r²SCAN+rVV10 is typically 20 to 30% too narrow, by our tests."], "caution": "The crystal's structure or ground state is in some doubt; see the notes after the results.", "structure": {"cell": {"a": 4.317, "c": 14.661}, "sites": [["Ba", "2c", "1/3", "2/3", 0.25], ["Sr", "2a", 0, 0, 0], ["S", "4f", "1/3", "2/3", 0.6169]], "relaxed_in": "r²SCAN+rVV10", "starting_structure": "a calculated one from the Alexandria database"}, "values": {"mean_charges_e": {"Ba": 1.44, "Sr": 1.53, "S": -1.48}, "mean_basin_volumes_Å3": {"Ba": 27.9, "Sr": 19.1, "S": 35.6}}, "ground_state": {"method": "r²SCAN+rVV10", "program": "our DFT code", "energy_above_hull_meV_per_atom": 36, "magnetic_order": "none"}, "notes_on_the_results": {"notes": ["The remaining notes are on the crystal's structure and ground state.", "Another structure of this formula, one from Alexandria in space group R-3m, lies 23 meV per atom below the crystal."]}, "run_times": {"this_property": ["Our DFT code, r²SCAN+rVV10 single point with Bader charges (8 atoms, 243 k-points): 14 s on 4 vCPUs (Intel Xeon)."]}}